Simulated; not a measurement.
{"title": "HF breaking the Ge–Ge back bond of (*Ge)(*GeH)GeF₂, on Ge(110), with one H on each top Ge atom (after 1 HF)", "sort": "cleavage of a back bond", "process": "chemical etching, by neutral molecules or atoms in a vacuum, with no ions, light or solvent", "equation": "(*Ge)(*GeH)GeF₂ + HF(g) → (*GeH)GeF₃ + *GeH", "notation": "A star marks an atom that is bound to the rest of the solid, a dot a dangling bond, and (g) one molecule or atom in the gas.", "surface": "Ge(110), with one H on each top Ge atom. On the reacting Ge atom, F took the place of H. The surface had already been through (*Ge)(*GeH)₂GeF + HF(g) → (*Ge)(*GeH)GeF₂ + *GeH₂. Each earlier step gave the lowest such product that a search found, whatever its barrier.", "molecules": ["HF, hydrogen fluoride"], "series": [{"series": "A molecule breaks one of a surface atom's bonds (the proton's relay: none; the surface: Ge(110), with one H on each top Ge atom; the site: 1; the bond: to *Ge (a back bond); the atom's end groups: F₂; the atom's bonds to the solid: 2; the earlier steps: 1 × HF)", "what_changes": "the etchant", "here": "HF"}, {"series": "A molecule breaks one of a surface atom's bonds (the etchant: HF; the surface: Ge(110), with one H on each top Ge atom; the site: 1; the bond: to *Ge (a back bond); the atom's end groups: F₂; the atom's bonds to the solid: 2; the earlier steps: 1 × HF)", "what_changes": "the proton's relay", "here": "none"}, {"series": "A molecule breaks one of a surface atom's bonds (the etchant: HF; the proton's relay: none; the surface: Ge(110), with one H on each top Ge atom; the site: 1; the atom's end groups: F₂; the atom's bonds to the solid: 2; the earlier steps: 1 × HF; the kind of bond: one to the solid)", "what_changes": "the bond", "here": "to *Ge (a back bond)"}, {"series": "A molecule breaks one of a surface atom's bonds (the etchant: HF; the proton's relay: none; the atom's end groups: F₂; the atom's bonds to the solid: 2; the earlier steps: 1 × HF; the kind of bond: one to the solid)", "what_changes": "the surface and its site, and where an atom has unlike bonds the one that breaks", "here": "Ge(110), with one H on each top Ge atom; site 1; (*Ge)(*GeH)GeF₂; bond to *Ge (a back bond)"}, {"series": "A molecule breaks one of a surface atom's bonds (the etchant: HF; the proton's relay: none; the surface: Ge(110), with one H on each top Ge atom; the site: 1; the atom's end groups at first: F; the kind of bond: one to the solid; the earlier steps' gas: HF)", "what_changes": "the number of earlier steps on that atom, and where an atom has unlike bonds the one that breaks", "here": "1, (*Ge)(*GeH)GeF₂, bond to *Ge (a back bond)"}, {"series": "A molecule breaks one of a surface atom's bonds (the etchant: HX; the proton's relay: none; the surface: Ge(110), with one H on each top Ge atom; the site: 1; the bond: to *Ge (a back bond); the atom's end groups: X₂; the atom's bonds to the solid: 2; the earlier steps: 1 × HX)", "what_changes": "the halogen X", "here": "F"}], "method": {"slab": "The slab was cut from the bulk crystal, with 5 atomic layers and an H-capped back. The lowest layer and its H are held. For this record DFT relaxed all but the 24 held atoms of the slab's 86 (Ge₆₀H₂₄F₂), in a periodic cell of 12.00 by 11.31 Å at 90° (1.36 nm²) that is 27.5 Å high. The cell's sides and the held atoms' places were set beforehand, with our DFT code, another plane-wave PAW code.", "dft": "Plane-wave PAW DFT in VASP 6.6.1, with a cutoff of 500 eV, a 2×2 mesh of k-points shifted from Γ by 0.5 and 0.5 of a step, Gaussian smearing of 0.01 eV and a dipole correction. Each gas is one molecule in a box, at the same cutoff. The PAW datasets are VASP's F_GW_new, Ge_GW, Ge_d and H_GW, whose projectors are applied in real space on slabs. Of an element's two, the one with the d shell as valence is for its atoms in the bonds that the search named, those that leave, those bound to N, O or F before the step, and a gas's. Structures were converged on r²SCAN+rVV10's own forces, to 0.03 eV/Å unless a doubt says otherwise, by our optimiser, in which a learned potential only chooses the next point. Each energy is then a single point from a fresh start, with its total moment held at a whole number. Where a closed shell on a slab had orbitals that polarise easily, or a narrow gap, a start with opposed moments was tried too, and a triplet if that won, if the gap was narrow or, in r²SCAN+rVV10, if one atom had filled and empty levels close together. A molecule with a small gap was tried at other total moments. Other methods began from r²SCAN+rVV10's moments, and on a slab kept an open shell's total. The lowest state is given, and that search can miss a lower one. The values in HSE06-D3(BJ), rev-vdW-DF2 and RPBE are such single points on r²SCAN+rVV10's structures, and not those methods' own minima or saddles. RPBE has no dispersion term, so can put a state that dispersion binds, as it does a large adsorbed molecule, far too high. Short launches in RPBE start each run, seed its spins, and print the charges of r²SCAN+rVV10's orbitals, which they then hold still. Their energies and forces, of which VASP can warn, aren't used. HSE06's exact exchange is on VASP's coarser grid (PRECFOCK = Fast), which by an estimate puts about 1% of such cases off by 0.02 to 0.05 eV, or over 10% of a small value.", "search": "Paths were searched with the potential PET-MAD (PET-MAD-S 1.6, learned from r²SCAN without spin), with D3(BJ) added. From 1 choice of reacting atoms it relaxed 98 poses with the bonds half made, tried to climb from 4 of them to saddles, and drove the bonds from 10 other starts, and found 6 paths, repeats included. 4 of the lowest paths were then tried in DFT. The record gives one that runs downhill from the gas if there is one, and otherwise the lowest, preferring those without side reactions. Each saddle has a negative curvature in DFT, and was followed down on both sides. A lower path, or another reaction altogether, may exist. Any barrier between the gas and the path's start wasn't searched for in DFT. Beside those counts, a second search from 24 new starts, with another learned potential, offered DFT two further paths. The path that is given came from it. The lowest product was also sought by a second search, from new starts.", "clusters": "A value “on a cluster” is the slab's in HSE06-D3(BJ), plus the named method's less HSE06-D3(BJ)'s on H17F3Ge7, which is cut from each structure around the reacting atoms, with H on its 13 cut bonds. A gas is its own cluster. Those runs are PySCF's, all-electron and scalar-relativistic (X2C), with density fitting and no counterpoise correction. The functionals are in x2c-TZVPPall with added diffuse functions, and the VV10 and rVV10 terms are evaluated on densities that were converged without them. Whatever the cluster leaves out, such as most of a molecule's binding by dispersion, stays the hybrid's. As a test of the cut, the change from r²SCAN+rVV10 to HSE06-D3(BJ) in the barrier differs by 0.01 eV between cluster and slab, or 1% of that value. In six steps of deposition, ωB97M-V's values on a cluster lay a mean 0.07 eV (6%) from its values on the whole slab in our DFT code, mostly binding more, and 0.19 eV (25%) for one adsorption.", "zero_point_terms": "They are harmonic, from the vibrations of 11 atoms at and around the reacting bonds, with all the others held. DFT's are from central differences of 0.03 Å, which soften the turning of an X–H, so that a free H₂'s or HF's reads up to about 200i cm⁻¹. "}, "known_errors": ["Where 17 saddles from the same search were set against experiments, mostly for small molecules on silicon and metals, r²SCAN+rVV10's energy from the gas was off by 0.38 eV on average (70% of their mean size), and too low in 16. Against seven measured activation energies of eliminations from silanes, halodisilanes and germanes in the gas, r²SCAN+rVV10 with zero-point terms was off by 0.18 eV on average (8%), and missed our mark on the changes between like reactions (0.28 eV off, or about 100% of their mean size). On those molecules ωB97M-V (7%) and CCSD(T) (5%) met our marks. The highest step of one atom's removal didn't predict the measured activation energies of eight whole etches of Si and SiO₂, and missed our mark. Three of those, all by halogens or their atoms, had a stage for which no path to a stable product was found, and the other five were off by 0.8 eV on average (about 80%). These checks, and any counts of repeated searches, are from calculations in our DFT code, another code. The quickest 26 of 28 steps that were searched afresh in both codes had the same sort of outcome, though in one a search found only a part of the path. Their r²SCAN+rVV10 barriers and other energies differed by a mean 0.018 eV (under 2%), and by at most 0.05 eV but for two reaction energies (0.13 and 0.28 eV), whose searches probably found different products. The other 2 weren't compared.", "In a random 44 steps with a whole barrier, a harder search from another seed moved that by a mean 0.04 eV (3%), and lowered no highest saddle by over 0.05 eV, but in two it found only a barrier 0.3 or 0.5 eV (5 or 48%) higher. Of eight with a partial or stray path, it lowered one by 1.05 eV (75% of those barriers' mean). Of 11 with no barrier, it gave a saddle in one. ", "Energies are electronic ones, extrapolated to no smearing, with no zero-point, thermal or entropy terms and no spin–orbit coupling. They hold for this slab and coverage, and the slab's size wasn't varied for this case.", "A surface that earlier steps prepared may not be in its lowest form. ", "An earlier step can leave the site far uphill, by up to 4 eV on diamond and SiC and about 1 eV on H-ended (110) faces of Si and Ge. The next step can relieve that strain, which may then be half or more of its reaction energy."], "doubts": ["Some of these results are doubtful; see the notes after them."], "reacting_bonds": {"mechanism_searched": "The reacting Ge atom gains F, and the Ge atom from which it parts gains H.", "site_and_mechanism": "directly", "bonds_to_form": ["Ge49–F87", "Ge45–H88"], "bonds_to_break": ["F87–H88", "Ge49–Ge45"]}, "outcome": "One saddle was found on the path.", "values": [{"quantity": "barrier", "definition": "The energy of the saddle less that of the adsorbed complex. The path itself starts 0.69 eV above the latter, and no barrier between those two was calculated.", "eV": {"r²SCAN+rVV10": 1.52, "HSE06-D3(BJ)": 1.66, "rev-vdW-DF2": 1.42, "RPBE": 1.45, "ωB97M-V on a cluster": 1.81}, "agreement": "The slab's 3 methods with dispersion span 0.24 eV, or 16% of r²SCAN+rVV10's value.", "zero_point_term_to_add_eV": {"r²SCAN+rVV10": -0.09}}, {"quantity": "saddle's energy from the gas", "definition": "The energy of the saddle less that of the reactants apart. It's negative where the saddle lies below the gas's level.", "eV": {"r²SCAN+rVV10": 1.11, "HSE06-D3(BJ)": 1.31, "rev-vdW-DF2": 1.05, "RPBE": 1.28, "ωB97M-V on a cluster": 1.48}, "agreement": "The slab's 3 methods with dispersion agree on the sign, and span 0.26 eV, or 23% of r²SCAN+rVV10's value. RPBE, without dispersion, has the same sign as r²SCAN+rVV10.", "zero_point_term_to_add_eV": {"r²SCAN+rVV10": -0.03}}, {"quantity": "reverse barrier", "definition": "The energy of the saddle less that of the path's end.", "eV": {"r²SCAN+rVV10": 1.67, "HSE06-D3(BJ)": 1.75, "rev-vdW-DF2": 1.53, "RPBE": 1.87, "ωB97M-V on a cluster": 2.05}, "agreement": "The slab's 3 methods with dispersion span 0.22 eV, or 13% of r²SCAN+rVV10's value.", "zero_point_term_to_add_eV": {"r²SCAN+rVV10": -0.04}}, {"quantity": "adsorption energy", "definition": "The energy of the adsorbed complex less that of the reactants apart. It's negative where the gas binds, before it reacts. Only places near the reacting sites were searched.", "eV": {"r²SCAN+rVV10": -0.41, "HSE06-D3(BJ)": -0.36, "rev-vdW-DF2": -0.37, "RPBE": -0.18, "ωB97M-V on a cluster": -0.34}, "agreement": "The slab's 3 methods with dispersion agree on the sign, and span 0.05 eV, or 12% of r²SCAN+rVV10's value. RPBE, without dispersion, has the same sign as r²SCAN+rVV10.", "zero_point_term_to_add_eV": {"r²SCAN+rVV10": 0.07}}, {"quantity": "reaction energy", "definition": "The energy of the path's end less that of the reactants apart. It's negative where the step releases energy. The product is the minimum in which this path ends, and may not be the lowest.", "eV": {"r²SCAN+rVV10": -0.56, "HSE06-D3(BJ)": -0.44, "rev-vdW-DF2": -0.48, "RPBE": -0.59, "ωB97M-V on a cluster": -0.57}, "agreement": "The slab's 3 methods with dispersion agree on the sign, and span 0.12 eV, or 21% of r²SCAN+rVV10's value. RPBE, without dispersion, has the same sign as r²SCAN+rVV10.", "zero_point_term_to_add_eV": {"r²SCAN+rVV10": 0.01}}], "rate_constants": {"about": "log₁₀ of rates in s⁻¹ over one saddle at one site, by harmonic transition-state theory. Each takes its method's energies, and r²SCAN+rVV10's quantum vibrations of the atoms that the zero-point terms cover, with those under 50 cm⁻¹ raised to that. The spread is that of the methods with dispersion. It isn't the whole error, since tunnelling, other paths, anharmonic motion and the other atoms' entropy are left out. None is given where a barrier is too low for the theory, or from a molecule that the method binds by under 3kT. They haven't been checked against measurements, and aren't rates of growth or etching.", "tables": [{"of": "From the gas over the saddle. It's for a free site and an ideal gas at 1 Torr, and holds while adsorbed molecules mostly desorb again. None is given where they would mostly fill the site.", "rates": [{"celsius": 25, "log10_per_second": {"r²SCAN+rVV10": -15.3, "HSE06-D3(BJ)": -18.6, "rev-vdW-DF2": -14.3, "RPBE": -18.1, "ωB97M-V on a cluster": -21.4}, "spread_in_decades": 7.1}, {"celsius": 250, "log10_per_second": {"r²SCAN+rVV10": -7.5, "HSE06-D3(BJ)": -9.4, "rev-vdW-DF2": -6.9, "RPBE": -9.1, "ωB97M-V on a cluster": -11.0}, "spread_in_decades": 4.1}, {"celsius": 600, "log10_per_second": {"r²SCAN+rVV10": -3.3, "HSE06-D3(BJ)": -4.5, "rev-vdW-DF2": -3.0, "RPBE": -4.3, "ωB97M-V on a cluster": -5.4}, "spread_in_decades": 2.4}]}, {"of": "From the adsorbed complex over the saddle. The molecule can desorb instead, so this doesn't rank gases by how readily they react.", "rates": [{"celsius": 25, "log10_per_second": {"r²SCAN+rVV10": -12.1, "HSE06-D3(BJ)": -14.6, "rev-vdW-DF2": -10.5, "RPBE": -11.1, "ωB97M-V on a cluster": -17.1}, "spread_in_decades": 6.6}, {"celsius": 250, "log10_per_second": {"r²SCAN+rVV10": -1.8, "HSE06-D3(BJ)": -3.2, "rev-vdW-DF2": -0.9, "RPBE": null, "ωB97M-V on a cluster": -4.7}, "spread_in_decades": 3.8}, {"celsius": 600, "log10_per_second": {"r²SCAN+rVV10": 3.7, "HSE06-D3(BJ)": 2.8, "rev-vdW-DF2": 4.2, "RPBE": null, "ωB97M-V on a cluster": 2.0}, "spread_in_decades": 2.2}]}, {"of": "Backwards from the path's end over the saddle.", "rates": [{"celsius": 25, "log10_per_second": {"r²SCAN+rVV10": -15.3, "HSE06-D3(BJ)": -16.7, "rev-vdW-DF2": -13.0, "RPBE": -18.7, "ωB97M-V on a cluster": -21.7}, "spread_in_decades": 8.7}, {"celsius": 250, "log10_per_second": {"r²SCAN+rVV10": -3.3, "HSE06-D3(BJ)": -4.1, "rev-vdW-DF2": -2.1, "RPBE": -5.3, "ωB97M-V on a cluster": -7.0}, "spread_in_decades": 4.9}, {"celsius": 600, "log10_per_second": {"r²SCAN+rVV10": 3.0, "HSE06-D3(BJ)": 2.6, "rev-vdW-DF2": 3.8, "RPBE": 1.8, "ωB97M-V on a cluster": 0.8}, "spread_in_decades": 3.0}]}]}, "notes": ["A separate search over sites and conformers found no product of this equation alone that lies more than 0.05 eV below this path's."], "states": {"about": "All of these are r²SCAN+rVV10's, unless a key names another method. An atom's number is its place in the cell, and a bonded neighbour is any atom within about 1.3 times the sum of the covalent radii, which at a saddle can be a mere contact. Energies count from the surface before the step, with any arriving gas far away. An imaginary wavenumber is from DFT's curvature along a direction that the optimiser's model gave, so its size is roughly a lower limit. Stiff vibrations are the harmonic ones above 1300 cm⁻¹, of the atoms around the reacting bonds alone. A slab's gap and edges are those of the whole thin slab at its k-points, surface states and underside included, so they aren't the material's own. Those points omit Γ, so they can overstate even the slab's gap, and serve only to compare states. Where a molecule has no bound empty level, its LUMO is a state of its box. The dipole is the whole cell's, and is positive where its positive end is on top. Bader's charges are left out where their basins were doubtful, and on a slab with covalent bonds between like atoms, where their signs can mislead. Hirshfeld's are on another scale, and are usually several times smaller. ", "in_order": [{"state": "the surface before the step", "is": "a minimum", "lengths_Å": {"Ge49–Ge45": 2.44}, "stiff_vibrations_per_cm": [2081], "bonded_neighbours_Å": {"Ge45": "Ge37 2.44, Ge49 2.44, Ge28 2.45, Ge39 2.46", "Ge49": "F85 1.76, F84 1.77, Ge45 2.44, Ge57 2.46"}, "hirshfeld_charges_e": {"Ge45": -0.01, "Ge49": 0.33}, "gap_eV": {"r²SCAN+rVV10": 2.05, "HSE06-D3(BJ)": 2.41}, "band_edges_from_the_vacuum_eV": {"r²SCAN+rVV10": {"highest_filled": -5.24, "lowest_empty": -3.19}, "HSE06-D3(BJ)": {"highest_filled": -5.42, "lowest_empty": -3.01}}, "dipole_e_Å": -0.22}, {"state": "the arriving gas", "is": "a molecule of HF", "lengths_Å": {"F87–H88": 0.92}, "stiff_vibrations_per_cm": [4055], "bonded_neighbours_Å": {"F87": "H88 0.92", "H88": "F87 0.92"}, "hirshfeld_charges_e": {"F87": -0.22, "H88": 0.22}, "homo_lumo_gap_eV": {"r²SCAN+rVV10": 9.72, "HSE06-D3(BJ)": 10.73}}, {"state": "the adsorbed complex", "is": "a minimum off the path, the lowest that was found with the gas whole, which may lie at another site", "energy_eV": -0.41, "lengths_Å": {"F87–H88": 0.94, "H88–F85": 1.63, "F87–Ge55": 3.12}, "stiff_vibrations_per_cm": [2085, 3630], "bonded_neighbours_Å": {"Ge55": "H78 1.54, H86 1.55, Ge38 2.41, Ge53 2.42", "F85": "Ge49 1.80", "F87": "H88 0.94", "H88": "F87 0.94"}, "hirshfeld_charges_e": {"Ge55": 0.11, "F85": -0.19, "F87": -0.23, "H88": 0.13}, "gap_eV": {"r²SCAN+rVV10": 2.0, "HSE06-D3(BJ)": 2.36}, "dipole_e_Å": -0.47}, {"state": "the path's start", "is": "a minimum", "energy_eV": 0.29, "lengths_Å": {"Ge49–F87": 2.69, "Ge45–H88": 3.68, "F87–H88": 0.95, "Ge49–Ge45": 2.55}, "other_bonds_since_the_reactants": "Ge49–H86 formed"}, {"state": "the saddle", "is": "a saddle", "energy_eV": 1.11, "lengths_Å": {"Ge49–F87": 2.05, "Ge45–H88": 1.97, "F87–H88": 1.05, "Ge49–Ge45": 3.29}, "angles_deg": {"H88–F87–Ge49": 86, "Ge45–Ge49–F87": 64, "F87–H88–Ge45": 168, "Ge49–Ge45–H88": 42}, "imaginary_wavenumber_per_cm": 229, "stiff_vibrations_per_cm": [1797, 2054], "bonded_neighbours_Å": {"Ge45": "Ge39 2.45, Ge28 2.47, Ge37 2.48", "Ge49": "F85 1.74, F84 1.75, F87 2.05, H86 1.95, Ge57 2.46", "F87": "H88 1.05, Ge49 2.05", "H88": "F87 1.05"}, "hirshfeld_charges_e": {"Ge45": -0.05, "Ge49": 0.43, "F87": -0.1, "H88": 0.07}, "gap_eV": {"r²SCAN+rVV10": 1.39, "HSE06-D3(BJ)": 1.76}, "dipole_e_Å": -0.36, "other_bonds_since_the_reactants": "Ge49–H86 formed"}, {"state": "the path's end", "is": "a minimum", "energy_eV": -0.56, "lengths_Å": {"Ge49–F87": 1.74, "Ge45–H88": 1.54, "F87–H88": 2.51, "Ge49–Ge45": 4.58}, "stiff_vibrations_per_cm": [2068, 2098], "bonded_neighbours_Å": {"Ge45": "H88 1.54, Ge28 2.43, Ge39 2.43, Ge37 2.44", "Ge49": "F85 1.73, F84 1.74, F87 1.74, Ge57 2.43", "F87": "Ge49 1.74", "H88": "Ge45 1.54"}, "hirshfeld_charges_e": {"Ge45": 0.05, "Ge49": 0.5, "F87": -0.22, "H88": -0.07}, "gap_eV": {"r²SCAN+rVV10": 2.06, "HSE06-D3(BJ)": 2.42}, "dipole_e_Å": -0.59}]}, "structures": {"about": "Positions in Å of the reacting groups and the atoms that hold them, with the vacuum along +z. The minima and saddles are r²SCAN+rVV10's. The slab is periodic in its plane, so two bonded atoms may be printed a cell apart.", "the path's start": "Ge28 6.00 1.38 11.34; Ge37 4.01 -1.43 13.32; Ge39 8.02 -1.46 13.32; Ge45 6.03 -0.02 13.41; Ge49 6.55 1.23 15.56; Ge57 8.21 2.94 15.22; F84 7.44 -0.11 16.31; F85 5.82 1.76 17.08; H86 5.13 2.31 14.87; F87 4.32 -0.07 16.30; H88 4.20 -1.00 16.45", "the saddle": "Ge28 5.99 1.38 11.33; Ge37 4.08 -1.43 13.22; Ge39 7.97 -1.42 13.27; Ge45 6.03 0.08 13.43; Ge49 6.63 1.57 16.31; Ge57 8.35 3.00 15.27; F84 7.53 0.21 16.93; F85 6.03 2.22 17.80; H86 5.21 2.58 15.43; F87 5.03 0.29 16.26; H88 5.24 0.18 15.24", "the path's end": "Ge28 5.99 1.40 11.22; Ge37 4.01 -1.44 13.23; Ge39 8.02 -1.44 13.23; Ge45 6.02 -0.06 13.17; Ge49 6.95 2.07 17.11; Ge57 8.35 3.05 15.38; F84 8.09 1.73 18.37; F85 5.75 2.99 17.96; H86 5.23 2.36 15.45; F87 6.21 0.51 16.89; H88 6.06 0.84 14.41"}, "notes_on_the_results": {"doubts": ["The path's start lies 0.69 eV above the adsorbed complex. No path up to it was converged, so a higher saddle may lie there."]}, "run_times": ["search for the lowest product with the learned potential PET-MAD and D3(BJ), 2 runs (86 to 88 atoms): 179 to 202 s each on 16 vCPUs (Intel Xeon).", "relaxations with the learned potential PET-MAD and D3(BJ) (86 atoms): 174 s on 8 vCPUs (AMD EPYC).", "search for the step's paths with the learned potential PET-MAD and D3(BJ) (88 atoms): 2,583 s on 16 vCPUs (AMD EPYC).", "starts for a second search with the learned potential PET-MAD and D3(BJ) (88 atoms): 320 s on 8 vCPUs (AMD EPYC).", "searches for saddles and their ends with a learned potential, and not DFT (88 atoms): 118 s on one shared H100.", "single points on a second search's paths with the learned potential PET-MAD and D3(BJ) (88 atoms): 97 s on 4 vCPUs (AMD EPYC).", "first guesses at the step's saddles with the learned potential PET-MAD and D3(BJ) (88 atoms): 180 s on 16 vCPUs (Intel Xeon).", "relaxations with a learned potential, and not DFT (88 atoms): 54 s on one shared H100.", "checks of the proposed structures with the learned potential PET-MAD and D3(BJ) (88 atoms): 16 s on 8 vCPUs (AMD EPYC).", "single points of a molecule or a capped cluster in HSE06-D3(BJ), ωB97M-V, r²SCAN+rVV10, in a triple-zeta basis, in PySCF, 4 runs (25 to 27 atoms): 289 to 560 s each on 16 vCPUs (AMD EPYC).", "single points of a molecule or a capped cluster in HSE06-D3(BJ), ωB97M-V, r²SCAN+rVV10, in a triple-zeta basis, in PySCF (2 atoms): 10 s on 8 vCPUs (AMD EPYC)."]}